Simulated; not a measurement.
{"formula": "Zr2ON2", "space_group": "P1", "property": "Bader charges", "method": {"name": "r²SCAN, with Bader's analysis of the density", "program": "our DFT code", "known_error": "In our tests on over 100 crystals, our DFT code's and VASP's mean charges of an element differed by 0.01 e in the median, and by about 0.3 e at most, in perchlorates, where our DFT code's match a calculation with all the electrons."}, "notes": ["Sites are numbered by element in the order of the structure's list, and are given only where an element's atoms differ by 0.05 e or more.", "A Bader charge is not an oxidation state: in a salt it's usually smaller, and in an alloy it also counts how the atoms share the space.", "Our own script averages the atoms' charges, and gives any maximum of the density on a bond between two like atoms of a non-metal or metalloid to those atoms.", "The remaining notes are on the crystal's structure and ground state.", "The gap in r²SCAN is typically 20 to 30% too narrow, by our tests."], "caution": "The crystal's structure or ground state is in some doubt; see the notes after the results.", "structure": {"cell": {"a": 8.776, "b": 8.777, "c": 8.784, "alpha": 109.26, "beta": 109.42, "gamma": 109.55}, "sites": [["Zr", "1a", 0, 0, 0], ["Zr", "1a", 0.0013, 0.5014, 0.5112], ["Zr", "1a", 0.0399, 0.7513, 0.2844], ["Zr", "1a", 0.2193, 0.4704, 0.2501], ["Zr", "1a", 0.2425, 0.2879, 0.5348], ["Zr", "1a", 0.2484, 0.787, 0.036], ["Zr", "1a", 0.2773, 0.0266, 0.7485], ["Zr", "1a", 0.4685, 0.2497, 0.2164], ["Zr", "1a", 0.4869, 0.5004, 0], ["Zr", "1a", 0.5026, 0.9899, 0.4947], ["Zr", "1a", 0.5292, 0.755, 0.7889], ["Zr", "1a", 0.7117, 0.9684, 0.2524], ["Zr", "1a", 0.7499, 0.712, 0.4634], ["Zr", "1a", 0.7517, 0.2057, 0.9668], ["Zr", "1a", 0.791, 0.5335, 0.7518], ["Zr", "1a", 0.9713, 0.2475, 0.7163], ["O", "1a", 0.2383, 0.2205, 0.2726], ["O", "1a", 0.2599, 0.0358, 0.4814], ["O", "1a", 0.5386, 0.4895, 0.7652], ["O", "1a", 0.5554, 0.2806, 0.0208], ["O", "1a", 0.7222, 0.2733, 0.7377], ["O", "1a", 0.7619, 0.7712, 0.7298], ["O", "1a", 0.7681, 0.7325, 0.2262], ["O", "1a", 0.9474, 0.4671, 0.2242], ["N", "1a", 0.0101, 0.2414, 0.9705], ["N", "1a", 0.0321, 0.7737, 0.5392], ["N", "1a", 0.0427, 0.5305, 0.7724], ["N", "1a", 0.2295, 0.9943, 0.9582], ["N", "1a", 0.2331, 0.2614, 0.7717], ["N", "1a", 0.2697, 0.7295, 0.2672], ["N", "1a", 0.2738, 0.5408, 0.53], ["N", "1a", 0.4539, 0.7227, 0.9865], ["N", "1a", 0.4633, 0.5065, 0.2343], ["N", "1a", 0.4884, 0.9608, 0.7317], ["N", "1a", 0.514, 0.0463, 0.2763], ["N", "1a", 0.7278, 0.4576, 0.4721], ["N", "1a", 0.7375, 0.9634, 0.5154], ["N", "1a", 0.7731, 0.0113, 0.0446], ["N", "1a", 0.9683, 0.2265, 0.4531], ["N", "1a", 0.9829, 0.7618, 0.0349]], "relaxed_in": "r²SCAN", "starting_structure": "a calculated one from the Materials Project"}, "values": {"mean_charges_e": {"Zr": 2.46, "O": -1.41, "N": -1.76}, "charges_of_unlike_sites_e": {"Zr1": 2.49, "Zr2": 2.43, "Zr3": 2.5, "Zr4": 2.44, "Zr5": 2.48, "Zr6": 2.41, "Zr7": 2.43, "Zr8": 2.49, "Zr9": 2.5, "Zr10": 2.46, "Zr11": 2.45, "Zr12": 2.43, "Zr13": 2.46, "Zr14": 2.48, "Zr15": 2.48, "Zr16": 2.42}, "mean_basin_volumes_Å3": {"Zr": 10.9, "O": 13.5, "N": 14.9}}, "ground_state": {"method": "r²SCAN", "program": "our DFT code", "energy_above_hull_meV_per_atom": 7, "magnetic_order": "none"}, "notes_on_the_results": {"notes": ["The remaining notes are on the crystal's structure and ground state.", "The crystal lies 7 meV per atom above another structure of this formula, one from the Materials Project in space group P1 too but with its atoms arranged differently."]}, "run_times": {"this_property": ["Our DFT code, r²SCAN single point with Bader charges (40 atoms, 96 k-points): 72 s on 16 vCPUs (Intel Xeon)."]}}